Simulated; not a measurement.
{"formula": "BeSO4", "space_group": "I-4", "property": "relaxed structure and ground state", "method": {"name": "revPBE+D3", "program": "dft", "in_general": "The crystal is relaxed with density functional theory in a plane-wave PAW code, using revPBE+D3, with spin. That is revPBE, a GGA functional, with the D3(BJ) correction for dispersion forces. DFT starts from a learned potential's guess (PET-MAD or PET-OMat) where that lies near the starting structure, and from the starting structure too where the guess goes far. A few collinear magnetic orders are tried wherever a moment survives, and the relaxation keeps the starting symmetry unless such an order lowers it. All this is at 0 K, for perfectly ordered crystals, without zero-point energy, spin–orbit coupling or a Hubbard U."}, "structure": {"cell": {"a": 4.44, "c": 6.986}, "sites": [["Be", "2a", 0, 0, 0], ["S", "2c", 0, 0.5, 0.25], ["O", "8g", 0.1495, 0.2662, 0.1301]], "relaxed_in": "revPBE+D3", "starting_structure": "a measured one from the Crystallography Open Database", "before_relaxation": {"space_group": "I-4", "cell": {"a": 4.49, "c": 6.9}, "sites": [["Be", "2a", 0, 0, 0], ["S", "2c", 0, 0.5, 0.25], ["O", "8g", 0.128, 0.266, 0.12]]}}, "values": {"volume_Å3_per_atom": 11.48, "density_g_per_cm3": 2.53, "formation_energy_eV_per_atom": -1.706, "band_gap_eV": 7.15, "least_direct_gap_eV": 7.44, "magnetic_order": "none"}, "measured": ["Measured at an unlisted temperature: a = 4.490 Å and c = 6.900 Å (Tschermaks Mineralogische und Petrographische Mitteilungen 5, 227, 1955; COD 1528540). The relaxed volume is 1.0% smaller. In the measured cell, the relaxed fractional coordinates put every atom within 0.12 Å of its measured place. One Be atom's 4 nearest O in the measured crystal lie at a mean of 1.56 Å, and in the relaxed one the same atoms lie at a mean of 1.63 Å. Either the calculation or the measurement may be at fault, since published coordinates are often much less sure than the cell."], "notes_on_the_results": {"notes": ["Relaxed BeSO₄: space group I-4, 6 atoms in the primitive cell, 11.48 Å³ per atom, 2.53 g/cm³", "Neighbours: Be has 4 O at 1.63 Å [BeO₄ tetrahedron]. S has 4 O at 1.49 Å. O has 1 S at 1.49 Å and 1 Be at 1.63 Å.", "Formation energy: −1.706 eV per atom, from hcp Be (space group P6_3/mmc), orthorhombic S₈ (space group Fddd) and O₂ molecules.", "Magnetism: no moments survive from a start with parallel spins.", "Band gap (revPBE+D3): 7.15 eV, indirect, from the zone-boundary point k = (0.5, 0, 0.5) to Γ. The least direct gap is 7.44 eV, at Γ. Here k is in the reciprocal axes of the conventional cell."]}, "run_times": {"this_calculation": ["revPBE+D3 single point, 2 runs (6 atoms): 3 s (5×5×5 k-mesh, spin-polarised) and 4 s (576 k-points) on 4 vCPUs (AMD EPYC).", "revPBE+D3 relaxation (6 atoms, 5×5×5 k-mesh, 7 steps): 4 s on 4 vCPUs (AMD EPYC).", "revPBE+D3 single point with band energies, 3 runs (6 atoms, 5×5×5 k-mesh): from 3 s (bands at 25 k-points) to 4 s (bands at 126 k-points) on 4 vCPUs (AMD EPYC), summing to 10 s.", "s-dftd3, D3 dispersion energies at several volumes (6 atoms): 1 s on 4 vCPUs (AMD EPYC).", "Together these used 88 vCPU-seconds."]}}